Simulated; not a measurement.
{"formula": "C4H6ClN3Zn", "space_group": "P2_1/c", "property": "lattice thermal conductivity", "of": {"temperature_K": 600}, "method": {"name": "the phonons' Boltzmann equation with three-phonon, four-phonon and isotope scattering, and wave-like tunnelling between branches, on forces from r²SCAN+rVV10", "program": "The DFT code, phono3py 4.13 and FourPhonon 1.3, with our own scripts for the force constants", "known_error": "In our tests near 300 K, some in PBEsol, crystals that were too anharmonic for this method or had imaginary modes came out at 0.3 to 4 times the measured value."}, "notes": ["An element's sites are numbered in the order in which the structure lists them.", "Wavevectors q are in the reciprocal axes of the conventional cell.", "The remaining notes are on the crystal's structure and ground state.", "The gap in r²SCAN+rVV10 is typically 20 to 30% too narrow, by our tests."], "caution": "Some of these results are doubtful; see the notes after them.", "structure": {"cell": {"a": 7.356, "b": 9.218, "c": 9.758, "beta": 99.49}, "sites": [["Zn", "4e", 0.1945, 0.0575, 0.139], ["C", "4e", 0.0156, 0.6964, 0.7566], ["C", "4e", 0.1547, 0.6951, 0.8849], ["C", "4e", 0.2158, 0.2507, 0.8985], ["C", "4e", 0.3801, 0.1786, 0.4774], ["N", "4e", 0.0182, 0.6062, 0.6513], ["N", "4e", 0.1289, 0.2112, 0.2703], ["N", "4e", 0.1298, 0.1411, 0.9479], ["H", "4e", 0.2058, 0.6954, 0.4114], ["H", "4e", 0.097, 0.6526, 0.9731], ["H", "4e", 0.2714, 0.6284, 0.8686], ["H", "4e", 0.3432, 0.0788, 0.5266], ["H", "4e", 0.4457, 0.2511, 0.5589], ["H", "4e", 0.477, 0.1516, 0.4081], ["Cl", "4e", 0.4845, 0.5144, 0.6896]], "relaxed_in": "r²SCAN+rVV10", "starting_structure": "a measured one from the Crystallography Open Database"}, "values": {"conductivity_W_per_m_K": null}, "ground_state": {"method": "r²SCAN+rVV10", "program": "dft", "energy_above_hull_meV_per_atom": 124, "magnetic_order": "none"}, "notes_on_the_results": {"notes": ["The conductivity isn't settled, since at 600 K the calculated widths of its phonons are on average 70.2% of their frequencies, counting none as over 100%, and we trust this perturbation theory only up to 8%. Without four-phonon scattering, whose calculated rates are unsure once they are so high, the mean width would be 9.9%. The fitted force constants give no imaginary phonon.", "Much of the heat would pass by tunnelling between modes, which this method overestimates in a crystal of weakly bound layers, chains or molecules. The solution itself came to 3.78 W/(m K), as a mean over directions. That and the figures below may be far off, and count as no values. In our tests, crystals that were too anharmonic mostly came out at 0.4 to 0.9 times their measured conductivities, but CuI at 4 times. The force constants were fitted to the forces in 70 randomly displaced supercells, with Born charges found by perturbation theory with r²SCAN.", "By direction, the solution came to 3.28 W/(m K) along a, 4.51 along b and 3.98 along c, and its principal values are 2.12, 4.51 and 4.73. The lowest lies 32° from the normal to b and c. The lowest isn't settled, since much of it is tunnelling between modes, which this method overestimates across weakly bound layers or chains.", "The heat capacity is 2.45 MJ/(m³ K). In displacements as large as classical thermal motion's, the cubic forces are 16% of the harmonic ones. The strongest bonds set that figure, which says little of a loosely held atom. Over all the modes, most of which carry little heat, the phonons' widths are on average 70.2% of their frequencies, and would be 9.9% without four-phonon scattering. Four-phonon collisions make 81% of the scattering of those that carry the heat.", "Half of the heat is carried by phonons below 36 cm⁻¹, and nine tenths below 647, in a spectrum that reaches 3138 and whose widest gap runs from 1553 to 3021. Half is carried by free paths of over 0.32 nm, in modes that hold 0.61% of the heat capacity. Half is carried by phonons that are faster than 1.4 km/s, and half by those that live longer than 0.25 ps. These medians follow whichever modes still carry the heat, so more scattering can raise them.", "By frequency, in steps of 100 cm⁻¹ from zero, the shares of the heat are 58, 2, 2, 5, 0, 0, 28 and 2%, with 3% above 800. By branch, counted from the lowest at each wavevector, the first 6 carry 26, 25, 3, 0, 1 and 1%, and the other 174 together 44%.", "These are the 8 modes with the largest shares of the heat on this mesh of 75 wavevectors, each with its number of equivalent wavevectors, its frequency, speed and lifetime, and their joint share: branch 2 at q = (1/5, 0, 0), ×2, 18 cm⁻¹, 2.4 km/s, 0.36 ps, 9.6%; branch 2 at q = (0, 1/5, 0), ×2, 25 cm⁻¹, 3.4 km/s, 0.27 ps, 9.4%; branch 1 at q = (1/5, 2/5, 1/3), ×4, 36 cm⁻¹, 2.4 km/s, 0.25 ps, 8.4%; branch 1 at q = (1/5, 0, 0), ×2, 18 cm⁻¹, 2.3 km/s, 0.15 ps, 3.6%; branch 2 at q = (1/5, 1/5, −1/3), ×4, 31 cm⁻¹, 2.5 km/s, 0.05 ps, 2.7%; branch 1 at q = (1/5, 0, 1/3), ×2, 29 cm⁻¹, 1.5 km/s, 0.29 ps, 2.6%; branch 1 at q = (0, 2/5, 0), ×2, 26 cm⁻¹, 2.0 km/s, 0.21 ps, 2.6%; branch 3 at q = (1/5, 0, 0), ×2, 31 cm⁻¹, 3.5 km/s, 0.03 ps, 1.8%. The modes nearest Γ also stand for the longer waves that the mesh misses, so their shares, and those of the lowest frequencies, depend on the mesh. The four-phonon rates are sampled at random, so the lifetime and share of a mode that is scattered mostly that way can be far off.", "It would be 5% higher without four-phonon scattering, the same with one isotope of each element, and the same by relaxation times, which treat every collision as resisting the flow. Tunnelling between modes gives 100% of it, or 3.8 W/(m K), which is left out of the shares of the heat above. In grains of 100 nm, whose walls scatter every phonon, it is 3.78 W/(m K), or 100% as much. That includes 3.8 W/(m K) of tunnelling, which was calculated again with the walls' scattering added to the modes' widths. Of the heat in those grains, tunnelling aside, half is carried below 36 cm⁻¹ and nine tenths below 647, and the lowest three branches carry 54%. Tunnelling isn't calculated again for the mean values without four-phonon scattering and with one isotope of each element, but is held at 3.8 W/(m K).", "By the fitted force constants, the lowest optical mode at Γ is 52 cm⁻¹, with 53% of its kinetic energy on C (29% on C2 and 16% on C4), 24% on Cl and 17% on H; and the lowest mode of the waves that double the cell, at q = (0, 1/2, 1/2), is 29 cm⁻¹, with 30% of its kinetic energy on Zn, 29% on Cl, 21% on C and 15% on N. Under 40 cm⁻¹ the fit can be off by tens of cm⁻¹, and can hide a weak instability. A mode can be low because its atoms are heavy, so these shares needn't show which atom is held most loosely.", "At 600 K its phonons are strongly damped. Heat then also shifts their frequencies, which is left out, and can change the value by a third or more. The widths and the four-phonon share may be too high, and the conductivity too low, since the crystal has stiff bonds, with phonons up to 3138 cm⁻¹, and where such bonds swing, as in a molecular ion, this method can overstate four-phonon scattering. Hydrogen's zero-point motion is large, and its effect on the force constants is left out. In our test, r²SCAN gave LiH 1.5 times its measured conductivity, and NaH 3 times a pressed pellet's.", "In its harmonic spectrum, by frozen waves, a mode at Γ or on the zone's boundary is too soft, beside the calculation's noise, to be sure of its frequency or that it's real."]}, "run_times": {"this_property": ["Drawing of randomly displaced supercells: 14 s on 4 vCPUs (Intel Xeon).", "r²SCAN+rVV10 single point, 74 runs: from 7 s (300 atoms, 1 k-point) to 56 s (300 atoms, 2 k-points) on 16 vCPUs, summing to 26 min.", "r²SCAN DFPT permittivity and Born charges with their ground state (60 atoms, 16 k-points, further k-points of its own for the field's response): 40 s on 16 vCPUs (Intel Xeon).", "phono3py and FourPhonon, phonon Boltzmann transport with three-phonon scattering and randomly sampled four-phonon processes, after a fit of force constants to given forces (60 atoms, 75 three-phonon q-points): 25 min on 32 vCPUs (Intel Xeon).", "Together these used 21 vCPU-hours."]}}